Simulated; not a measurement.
{"material": "ZrO2 with Al on 6.25% of the cation sites and compensating vacancies on 1.56% of the O sites, with the dopants in quasi-random arrangement 3, stress-free", "wanted": "its permittivity, stiffness and piezoelectric constants", "series": ["ZrO2 with 2 Al on cation sites and 1 anion vacancy, in a cell of 32 formula units, stress-free: the dopants' arrangement changes", "ZrO2 with 2 X on cation sites and 1 anion vacancy, in a cell of 32 formula units, with the dopants in quasi-random arrangement 3, stress-free: the element X changes", "ZrO2 with 2n Al on cation sites and n anion vacancies, in a cell of 32 formula units, with the dopants in quasi-random arrangement 3, stress-free: the number n changes"], "method": "Plane-wave PAW DFT in our DFT code, at 0 K, in a neutral periodic cell of 32 formula units, Zr30Al2O63, with a smooth cutoff centred at 570 eV (510 in HSE06). Structures were searched with the learned potential PET-MAD, and relaxed on the forces of r²SCAN+rVV10. The cations are in one fixed quasi-random arrangement. Vacancies and guest anions are on the lowest sites that a search of each stress-free phase found. The search for the tetragonal phase leans against forms in which Hf and Zr lose their eighth bond, so such a form can lie lower. The cell's edges are relaxed and its angles held, but for the monoclinic one. Values in r²SCAN, PBEsol, LDA and HSE06 are each relaxed again in that functional, on its own lattice. Gaps are between the last filled and the first empty level on four k-points that include Γ, after a search for lower electronic states. Optical permittivities and Born charges are by perturbation theory, on k-points that our DFT code refines. The ions' harmonic response, the stiffness and the Berry phases are by finite differences on the k-point (¼, ¼, ¼), and in HSE06 on those four points.", "definitions": "Permittivities are relative and at fixed strain, stiffnesses are at fixed field, and piezoelectric constants are the proper ones. All are those of one domain, with no part from moving walls, hopping defects or a change of phase. Axes 1, 2 and 3 are x, y and z, which lie along or near each cell's a, b and c. In the polar phase a is the long axis, and c points along the polarisation as counted from the fluorite structure. The tetragonal phase has a cell like the fluorite's, and its fourfold axis is that of its largest shift, which is usually a. d33f is along c, with the plane across it clamped. A mean is a third of the trace. The effective polar frequency is that at which one vibration with all the Born charges' strength would give the ions' part of the permittivity. The shifts are means along axis 3, for a field or a strain along it, and linearity is tested only there. Coordinations are Hoppe's effective ones.", "known_errors": ["Mean errors of r²SCAN+rVV10 against measurements at room temperature, with marks that were set beforehand: monoclinic and polar fluorites' static permittivity, 17% on 4 values (mark 25%); bulk yttria-stabilised zirconia's static permittivity, 21% on 4 values (mark 20%) and 44% on 1 change with doping, which misses; doped tetragonal and cubic films' static permittivity, 41% on 6 values (mark 25%), which misses; yttria-stabilised zirconia's optical permittivity, 9% on 1 value (mark 10%).", "For HfO2 and its alloys alone, the sizes were off by these amounts: static permittivity −31 to +145% (8 values).", "For ZrO2 and its alloys alone, the sizes were off by these amounts: static permittivity −11 to +27% (6 values); optical permittivity +9% (1 value).", "Laboratories differ by up to about half on these permittivities. Stiffnesses, piezoelectric constants, strained films and uncompensated vacancies weren't checked against measurements.", "Against denser k-meshes, in one or two doped cells, the semilocal permittivities, stiffnesses and e33 moved by 0.2% at most, and the shears' e by under 2%, but the one k-point splits tetragonal HfO2's two equal principal values by up to 6%.", "In 16 polar cells VASP, along our DFT code's patterns of shifts, differed on average by 2.9% in the ions' part of ε33, 3.7% in e33 and 0.6% in C33.", "In 3 doped hafnias, the standard deviation between two or three quasi-random arrangements was 0 to 2% in the monoclinic phase's mean static permittivity, 1 to 5% in the polar one's, 18 to 39% in the tetragonal one's and 7 to 43% in e33.", "In 5 doped zirconias, the standard deviation between two or three quasi-random arrangements was 0 to 1% in the monoclinic phase's mean static permittivity, 1 to 10% in the polar one's, 2 to 7% in the tetragonal one's and 3 to 32% in e33."], "phases": {"polar orthorhombic (Pca2₁)": {"mean_static_permittivity": {"r²SCAN+rVV10": 26.9, "r²SCAN": 27.7, "PBEsol": 28.0, "LDA": 26.8, "HSE06": 26.5}, "static_permittivity_11_22_33": {"r²SCAN+rVV10": [20.8, 26.7, 33.2], "r²SCAN": [21.1, 28.0, 33.9], "PBEsol": [22.1, 28.2, 33.6], "LDA": [21.3, 26.3, 32.6], "HSE06": [20.5, 26.8, 32.2]}, "mean_optical_permittivity": {"r²SCAN+rVV10": 4.93, "r²SCAN": 4.9, "PBEsol": 5.38, "LDA": 5.37, "HSE06": 4.57}, "e33_C_per_m2": {"r²SCAN+rVV10": -1.82, "r²SCAN": -1.59, "PBEsol": -1.84, "LDA": -2.06, "HSE06": -1.5}, "e31_C_per_m2": {"r²SCAN+rVV10": -1.96, "r²SCAN": -2.19, "PBEsol": -1.92, "LDA": -1.31, "HSE06": -2.26}, "e32_C_per_m2": {"r²SCAN+rVV10": -2.12, "r²SCAN": -2.05, "PBEsol": -1.96, "LDA": -1.78, "HSE06": -1.89}, "e15_C_per_m2": {"r²SCAN+rVV10": -0.19, "r²SCAN": -0.24, "PBEsol": -0.23, "LDA": -0.19, "HSE06": -0.26}, "e24_C_per_m2": {"r²SCAN+rVV10": 0.82, "r²SCAN": 0.84, "PBEsol": 0.8, "LDA": 0.83, "HSE06": 0.73}, "d33_pm_per_V": {"r²SCAN+rVV10": -2.7, "r²SCAN": -1.8, "PBEsol": -3.2, "LDA": -4.6, "HSE06": -1.7}, "d31_pm_per_V": {"r²SCAN+rVV10": -4.2, "r²SCAN": -5.7, "PBEsol": -4.5, "LDA": -2.0, "HSE06": -6.4}, "d32_pm_per_V": {"r²SCAN+rVV10": -3.4, "r²SCAN": -3.2, "PBEsol": -2.9, "LDA": -2.3, "HSE06": -2.5}, "d15_pm_per_V": {"r²SCAN+rVV10": -3.2, "r²SCAN": -4.3, "PBEsol": -4.5, "LDA": -4.0, "HSE06": -5.0}, "d24_pm_per_V": {"r²SCAN+rVV10": 11.6, "r²SCAN": 12.1, "PBEsol": 12.0, "LDA": 12.7, "HSE06": 10.1}, "d33f_pm_per_V": {"r²SCAN+rVV10": -4.84, "r²SCAN": -4.19, "PBEsol": -5.26, "LDA": -5.86, "HSE06": -3.84}, "C11_C22_C33_GPa": {"r²SCAN+rVV10": [316, 372, 381], "r²SCAN": [294, 370, 383], "PBEsol": [310, 361, 364], "LDA": [349, 382, 379], "HSE06": [288, 383, 394]}, "C23_C13_C12_GPa": {"r²SCAN+rVV10": [127, 93, 120], "r²SCAN": [127, 86, 111], "PBEsol": [123, 92, 121], "LDA": [133, 110, 144], "HSE06": [131, 81, 109]}, "C44_C55_C66_GPa": {"r²SCAN+rVV10": [72, 60, 95], "r²SCAN": [72, 54, 89], "PBEsol": [67, 56, 93], "LDA": [67, 62, 98], "HSE06": [75, 51, 89]}, "Hill_bulk_and_shear_moduli_GPa": {"r²SCAN+rVV10": [193, 90], "r²SCAN": [186, 86], "PBEsol": [188, 85], "LDA": [208, 89], "HSE06": [186, 87]}, "gap_eV": {"r²SCAN+rVV10": 4.07, "r²SCAN": 4.12, "PBEsol": 3.63, "LDA": 3.61, "HSE06": 5.27}, "lattice_constants_A": {"r²SCAN+rVV10": [5.263, 5.037, 5.076], "r²SCAN": [5.283, 5.048, 5.089], "PBEsol": [5.246, 5.027, 5.064], "LDA": [5.196, 4.993, 5.025], "HSE06": [5.268, 5.032, 5.074]}, "what_explains_them_in_r²SCAN+rVV10": {"volume_per_cation_site_A3": 33.64, "density_g_per_cm3": 5.86, "by_element": {"Al": {"coordination": 5.2, "bond_A": 1.927, "bader_charge_e": 2.59, "mean_born_charge_e": 3.39, "shift_against_O_pm_per_MV_per_cm": 0.91, "shift_against_O_pm_per_percent_of_strain": -1.83}, "Zr": {"coordination": 6.5, "bond_A": 2.137, "bader_charge_e": 2.69, "mean_born_charge_e": 5.32, "shift_against_O_pm_per_MV_per_cm": 1.24, "shift_against_O_pm_per_percent_of_strain": -1.22}, "O": {"coordination": 3.3, "bond_A": 2.12, "bader_charge_e": -1.36, "mean_born_charge_e": -2.64}}, "largest_shear_stress_that_the_held_shape_leaves_GPa": 0.8, "anions'_mean_polar_shift_A": 0.232, "vacancies'_and_guest_anions'_sites": [{"what": "anion vacancy", "bonded_sites": ["Al", "Zr", "Zr"], "nearest_dopant_A": 2.1}], "effective_polar_frequency_per_cm": 289, "ions'_part_of_the_permittivity_33": {"linear": 28.3, "between fields of ±1 MV/cm": 28.5}, "with_the_ions_clamped": {"e33_C_per_m2": 0.57, "C33_GPa": 434}, "ions'_part_of_e33_C_per_m2": {"linear": -2.39, "between strains of ±0.5%": -2.4}}}, "tetragonal (P4₂/nmc)": {"mean_static_permittivity": {"r²SCAN+rVV10": 41.5, "r²SCAN": 47.1, "PBEsol": 44.3, "LDA": 36.4, "HSE06": 45.4}, "static_permittivity's_principal_values": {"r²SCAN+rVV10": [19.2, 44.3, 61.0], "r²SCAN": [19.1, 46.9, 75.4], "PBEsol": [20.7, 47.9, 64.4], "LDA": [21.6, 40.8, 46.7], "HSE06": [19.2, 43.7, 73.4]}, "mean_optical_permittivity": {"r²SCAN+rVV10": 4.97, "r²SCAN": 4.94, "PBEsol": 5.43, "LDA": 5.45, "HSE06": 4.61}, "Hill_bulk_and_shear_moduli_GPa": {"r²SCAN+rVV10": [181, 62]}, "gap_eV": {"r²SCAN+rVV10": 4.29, "r²SCAN": 4.3, "PBEsol": 3.86, "LDA": 3.92, "HSE06": 5.46}, "lattice_constants_A": {"r²SCAN+rVV10": [5.192, 5.064, 5.065], "r²SCAN": [5.219, 5.076, 5.077], "PBEsol": [5.17, 5.053, 5.053], "LDA": [5.096, 5.018, 5.014], "HSE06": [5.198, 5.06, 5.06]}, "share_of_Hf_and_Zr_with_eight_bonds_of_those_that_vacancies_allow": {"r²SCAN+rVV10": 0.95, "r²SCAN": 0.91, "PBEsol": 0.99, "LDA": 0.99, "HSE06": 0.91}, "what_explains_them_in_r²SCAN+rVV10": {"volume_per_cation_site_A3": 33.29, "density_g_per_cm3": 5.921, "by_element": {"Al": {"coordination": 4.0, "bond_A": 1.825, "bader_charge_e": 2.58, "mean_born_charge_e": 3.24, "shift_against_O_pm_per_MV_per_cm": 1.05}, "Zr": {"coordination": 6.5, "bond_A": 2.144, "bader_charge_e": 2.69, "mean_born_charge_e": 5.37, "shift_against_O_pm_per_MV_per_cm": 1.98}, "O": {"coordination": 3.1, "bond_A": 2.115, "bader_charge_e": -1.36, "mean_born_charge_e": -2.66}}, "largest_shear_stress_that_the_held_shape_leaves_GPa": 1.0, "anions'_mean_tetragonal_shift_along_a_b_c_A": [0.28, 0.06, 0.0], "vacancies'_and_guest_anions'_sites": [{"what": "anion vacancy", "bonded_sites": ["Al", "Zr", "Zr", "Zr"], "nearest_dopant_A": 2.4}], "effective_polar_frequency_per_cm": 225, "ions'_part_of_the_permittivity_33": {"linear": 47.6, "between fields of ±1 MV/cm": 47.6}}}, "monoclinic (P2₁/c)": {"mean_static_permittivity": {"r²SCAN+rVV10": 19.3, "r²SCAN": 19.7, "PBEsol": 20.7, "LDA": 19.3, "HSE06": 19.1}, "static_permittivity's_principal_values": {"r²SCAN+rVV10": [16.2, 20.4, 21.4], "r²SCAN": [16.7, 20.8, 21.7], "PBEsol": [17.2, 21.6, 23.3], "LDA": [16.1, 20.2, 21.7], "HSE06": [16.4, 20.0, 20.8]}, "mean_optical_permittivity": {"r²SCAN+rVV10": 4.78, "r²SCAN": 4.75, "PBEsol": 5.19, "LDA": 5.18, "HSE06": 4.43}, "Hill_bulk_and_shear_moduli_GPa": {"r²SCAN+rVV10": [185, 90]}, "gap_eV": {"r²SCAN+rVV10": 4.02, "r²SCAN": 4.04, "PBEsol": 3.56, "LDA": 3.55, "HSE06": 5.18}, "lattice_constants_A": {"r²SCAN+rVV10": [5.288, 5.125, 5.188], "r²SCAN": [5.312, 5.143, 5.191], "PBEsol": [5.284, 5.119, 5.175], "LDA": [5.232, 5.077, 5.144], "HSE06": [5.302, 5.137, 5.168]}, "what_explains_them_in_r²SCAN+rVV10": {"angles_deg": [90.0, 90.0, 99.4], "volume_per_cation_site_A3": 34.68, "density_g_per_cm3": 5.684, "by_element": {"Al": {"coordination": 5.3, "bond_A": 1.935, "bader_charge_e": 2.59, "mean_born_charge_e": 3.4, "shift_against_O_pm_per_MV_per_cm": 0.76}, "Zr": {"coordination": 6.6, "bond_A": 2.135, "bader_charge_e": 2.68, "mean_born_charge_e": 5.25, "shift_against_O_pm_per_MV_per_cm": 0.57}, "O": {"coordination": 3.3, "bond_A": 2.122, "bader_charge_e": -1.36, "mean_born_charge_e": -2.61}}, "largest_shear_stress_that_the_held_shape_leaves_GPa": 0.2, "vacancies'_and_guest_anions'_sites": [{"what": "anion vacancy", "bonded_sites": ["Al", "Zr", "Zr"], "nearest_dopant_A": 2.0}], "effective_polar_frequency_per_cm": 349, "ions'_part_of_the_permittivity_33": {"linear": 15.5, "between fields of ±1 MV/cm": 15.5}}}}, "changes": {"from": "ZrO2 with Al on 6.25% of the cation sites and compensating vacancies on 1.56% of the O sites, stress-free", "the polar phase's mean static permittivity": {"r²SCAN+rVV10": -2.6, "r²SCAN": -2.0, "PBEsol": -3.2, "LDA": -4.2, "HSE06": -1.6, "methods_agree_on_the_sign": "yes"}, "the polar phase's e33, in C/m²": {"r²SCAN+rVV10": -0.41, "r²SCAN": -0.52, "PBEsol": -0.35, "LDA": -0.02, "HSE06": -0.56, "methods_agree_on_the_sign": "yes"}, "the polar phase's d33 with its plane clamped, in pm/V": {"r²SCAN+rVV10": -0.65, "r²SCAN": -1.22, "PBEsol": -0.11, "LDA": 2.35, "HSE06": -1.34, "methods_agree_on_the_sign": "no"}, "the tetragonal phase's mean static permittivity": {"r²SCAN+rVV10": 0.0, "r²SCAN": 0.0, "PBEsol": 0.0, "LDA": 0.0, "HSE06": 0.0, "methods_agree_on_the_sign": "too close to tell"}, "the monoclinic phase's mean static permittivity": {"r²SCAN+rVV10": 0.3, "r²SCAN": 0.4, "PBEsol": 0.8, "LDA": 0.4, "HSE06": 0.5, "methods_agree_on_the_sign": "yes"}}, "r²SCAN+rVV10_structure_of_the_polar_phase": {"cell_A": [[10.526, 0.0, 0.0], [0.0, 10.073, 0.0], [0.0, 0.0, 10.152]], "fractional_positions": {"Al": "0.9940 0.9932 0.9906; 0.7155 0.7454 0.4873", "Zr": "0.9887 0.9914 0.5061; 0.0186 0.7653 0.7594; 0.0156 0.7625 0.2469; 0.9823 0.4925 0.9985; 0.9866 0.5031 0.4943; 0.0062 0.2570 0.7519; 0.0145 0.2504 0.2499; 0.7684 0.9876 0.7532; 0.7636 0.9763 0.2726; 0.7381 0.7612 0.0005; 0.7666 0.5095 0.7331; 0.7638 0.4914 0.2504; 0.7310 0.2720 0.9819; 0.7390 0.2589 0.5015; 0.4890 0.9916 0.0035; 0.4893 0.9906 0.5013; 0.5203 0.7585 0.7476; 0.5140 0.7528 0.2509; 0.4812 0.4924 0.0016; 0.4861 0.4910 0.4996; 0.5127 0.2576 0.7480; 0.5183 0.2548 0.2493; 0.2677 0.9939 0.7545; 0.2651 0.9912 0.2521; 0.2391 0.7590 0.0028; 0.2357 0.7575 0.5023; 0.2632 0.4933 0.7510; 0.2624 0.4867 0.2527; 0.2294 0.2522 0.0000; 0.2341 0.2594 0.5051", "O": "0.8701 0.8598 0.8848; 0.9047 0.8795 0.6441; 0.8548 0.8445 0.3935; 0.8967 0.9023 0.1265; 0.9329 0.5980 0.8233; 0.8167 0.6130 0.5640; 0.9344 0.5889 0.3124; 0.8192 0.5963 0.0767; 0.8585 0.3710 0.8627; 0.8887 0.3699 0.6178; 0.8638 0.3559 0.3693; 0.8807 0.3419 0.1144; 0.9159 0.1081 0.8718; 0.8281 0.1071 0.5931; 0.9242 0.0904 0.3311; 0.6172 0.8964 0.8757; 0.6520 0.8817 0.6212; 0.6133 0.8801 0.3809; 0.6436 0.8908 0.1301; 0.6836 0.6616 0.8278; 0.5727 0.6564 0.5703; 0.6806 0.6526 0.3281; 0.5673 0.6587 0.0722; 0.6107 0.3936 0.8731; 0.6367 0.3933 0.6223; 0.6143 0.3882 0.3723; 0.6331 0.3954 0.1205; 0.6778 0.1590 0.8205; 0.5715 0.1554 0.5755; 0.6822 0.1487 0.3316; 0.5955 0.1478 0.0784; 0.3679 0.8579 0.8760; 0.3922 0.8593 0.6258; 0.3633 0.8550 0.3750; 0.3930 0.8575 0.1248; 0.4347 0.5916 0.8212; 0.3202 0.5921 0.5731; 0.4298 0.5876 0.3217; 0.3153 0.5891 0.0757; 0.3586 0.3576 0.8762; 0.3855 0.3588 0.6251; 0.3645 0.3528 0.3755; 0.3855 0.3520 0.1252; 0.4310 0.0961 0.8309; 0.3227 0.0948 0.5776; 0.4360 0.0885 0.3228; 0.3252 0.0939 0.0762; 0.1128 0.9046 0.8884; 0.1455 0.8933 0.6296; 0.1116 0.8916 0.3787; 0.1496 0.8788 0.1354; 0.1858 0.6628 0.8245; 0.0694 0.6617 0.5777; 0.1778 0.6539 0.3267; 0.0647 0.6595 0.0700; 0.1079 0.3912 0.8750; 0.1352 0.3947 0.6264; 0.1138 0.3900 0.3751; 0.1314 0.3858 0.1244; 0.1757 0.1589 0.8229; 0.0699 0.1570 0.5815; 0.1794 0.1543 0.3299; 0.0654 0.1348 0.0813"}}, "run_times": ["one phase's search with PET-MAD, and its r²SCAN+rVV10 relaxations in our DFT code, 3 runs (95 atoms): 609 to 1,072 s each on 4 vCPUs (AMD EPYC).", "one phase's search with PET-MAD, and its r²SCAN+rVV10 relaxations in our DFT code, 3 runs (95 atoms): 957 to 1,800 s each on 8 vCPUs (AMD EPYC, Intel Xeon).", "r²SCAN+rVV10 relaxations and responses to fields and strains, for 3 phases, in our DFT code (95 atoms): 3,363 s on 8 vCPUs (AMD EPYC).", "the phases relaxed again in r²SCAN, in our DFT code, with steps from PET-MAD (95 atoms): 199 s on 4 vCPUs (AMD EPYC).", "r²SCAN relaxations and responses to fields and strains, for 3 phases, in our DFT code (95 atoms): 1,970 s on 8 vCPUs (AMD EPYC).", "the phases relaxed again in PBEsol, in our DFT code, with steps from PET-MAD (95 atoms): 139 s on 4 vCPUs (AMD EPYC).", "PBEsol relaxations and responses to fields and strains, for 3 phases, in our DFT code (95 atoms): 1,475 s on 8 vCPUs (AMD EPYC).", "the phases relaxed again in LDA, in our DFT code, with steps from PET-MAD (95 atoms): 160 s on 4 vCPUs (AMD EPYC).", "LDA relaxations and responses to fields and strains, for 3 phases, in our DFT code (95 atoms): 1,325 s on 8 vCPUs (AMD EPYC).", "HSE06 relaxations and responses to fields and strains, for 3 phases, in our DFT code (95 atoms): 316 s on one H200."]}